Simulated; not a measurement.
{"formula": "ZrMn4Al", "space_group": "F-43m", "property": "altermagnetism and spin splitting", "method": {"name": "r²SCAN", "program": "dft", "known_error": "Its classing of a given order agreed with a second analysis for all 137 antiferromagnets in our tests, so it is as sure as the calculated order and structure."}, "notes": ["The remaining notes are on the crystal's structure and ground state.", "r²SCAN can give a metal moments that are too large, or that the real one lacks, and can choose the wrong order."], "caution": "The crystal's structure or ground state is in some doubt; see the notes after the results.", "structure": {"cell": {"a": 7.09}, "sites": [["Zr", "4a", 0, 0, 0], ["Mn", "16e", 0.6235, 0.6235, 0.6235], ["Al", "4c", 0.25, 0.25, 0.25]], "relaxed_in": "r²SCAN", "starting_structure": "a calculated one from the Alexandria database"}, "values": {"is_altermagnet": false, "largest_spin_moment_within_a_sphere_μB": 2.87, "best_other_order_less_best_altermagnet_meV_per_magnetic_atom": -67}, "ground_state": {"method": "r²SCAN", "program": "dft", "energy_above_hull_meV_per_atom": 82, "magnetic_order": "antiferromagnetic"}, "notes_on_the_results": {"notes": ["In the calculated order, spins are opposed in 2/3 of the Mn–Mn pairs at 2.48 Å and in none at 2.54 Å. The real crystal's pattern can be another.", "It isn't an altermagnet, since a translation takes one spin's atoms to the other's, which makes the two spins' bands the same at every k-point. Of the orders that were searched, the best altermagnet lies 67 meV per Mn higher. That compares the best order of each sort on the structure and k-points of the search's rougher runs, and so leaves out what each gains by relaxing.", "The remaining notes are on the crystal's structure and ground state.", "In its magnetic order, a distortion strains the crystal by up to 1.3% and shifts atoms by up to 0.04 Å, which is averaged out in the structure that is given."]}}